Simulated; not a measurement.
{"material": "IrSn₂ on Ge(111)", "family": "metallic compounds on silicon and germanium", "design": {"semiconductor": "Ge", "face": "(111)", "contact": "IrSn2"}, "name": "IrSn₂ on Ge(111)", "semiconductor": "Ge", "semiconductor_face": "(111)", "contact": "IrSn2", "contact_structure": "relaxed from COD 9009019", "contact_space_group": "Fm-3m", "spin": "none, so any magnetic order is left out", "terminating_element": null, "segregated_element": null, "method": "Periodic cells of alternating semiconductor and contact, each with two interfaces and its own orientation of the contact, which takes the strain. The learned potential PET-MAD chose each cell's endings and arrangement. Our DFT code then relaxed all but the semiconductor's middle in r²SCAN (PAW, 480 eV). A barrier joins r²SCAN's Fermi level to the bulk's HSE06 band edges through the electrostatic potential in that middle, with spin–orbit coupling in the valence edge. It and the interface energy are means of the cell's two interfaces. The interface energy is against the bulk semiconductor and the strained contact, whose strain energy is the learned potential's, at the chemical potentials given, which are in the middle of any range that is left free, and against the pure element for any added atoms. That with no reservoir has each cell at the potentials that favour it least, of those that the two crystals allow. A relaxation has settled once its forces are under 0.12 eV/Å and the next step promises under 0.03 eV, or once they are under 0.35 eV/Å and two steps have gained under 0.03 eV.", "check_against_measurements": {"summary": "This method failed its comparison with measurements on such contacts. Against published barriers of 12 compound contacts on Si and Ge, half of them sputtered nitrides and most with one reading, it was 0.30 eV off (root mean square). The difference between two contacts was 0.36 eV off, which is worse than the 0.26 eV of predicting none, and had the right sign in only 7 of 18 pairs that differ by 0.2 eV or more. Three of the nitrides, including the worst miss, had an amorphous layer at the interface, which the calculation lacks, but it fails without them too. SiGe and interface energies are unchecked. So these values are this method's, and aren't known to be a real contact's.", "properties": {}}, "known_limit": "In the comparison with measurements, six of the seven contacts on Ge whose electron barriers were calculated under 0.35 eV measure 0.49 to 0.60 eV. So a low calculated electron barrier on Ge, or a high one for holes, is probably not a real contact's.", "notes": ["with one cell, the barrier is that of the arrangement found, and another search could give a different one", "every interface is clean and at 0 K; the search lets the outer 3 to 4 Å of each crystal mix, which for a reactive metal can take up most or all of the contact, as that may be only 11 Å thick", "the search is short and can miss the lowest arrangement, and the barriers have no image lowering or band bending", "the k-mesh is shifted to leave out the zone's centre, so states at a band's very edge aren't sampled; a negative barrier means that the Fermi level lies in the band, and its size is rough", "VASP supplied the band edges' small steps from the k-mesh to the true extrema, and the spin–orbit shift"], "electron_barrier_eV": 0.6, "hole_barrier_eV": 0.05, "hse06_band_gap_eV": 0.65, "interface_energy_J_per_m2": 0.69, "interface_energy_with_no_reservoir_J_per_m2": 0.69, "values_are": "means over the cells", "cells_without_a_result": 0, "barrier_standard_error_eV": 0.14, "barrier_standard_error_is": "from the 0.14 eV by which such a contact's cells usually scatter", "chemical_potentials_against_the_elements_eV": {"Ge": 0.0, "Ir": -0.57, "Sn": -0.29}, "cells": [{"contact_face": "(111)", "contact_strains_percent": [2.9, 2.9], "area_angstrom2": 55.8, "formula": "Ge64Ir12Sn24", "electron_barrier_eV": 0.6, "hole_barrier_eV": 0.05, "interface_energy_J_per_m2": 0.69, "k_mesh": [4, 4, 1], "largest_force_eV_per_angstrom": 0.031, "relaxation_settled": true, "thickest_mixed_layer_angstrom": 0.0, "contact_atoms": 36, "contact_atoms_over_3.6_angstrom_from_the_semiconductors": 28, "structure_from_the_learned_potential": {"lattice_angstrom": [[8.027, 0.0, 0.0], [-4.013, 6.951, 0.0], [3.974, -0.004, 40.955]], "species": ["Sn", "Sn", "Sn", "Ir", "Ir", "Ir", "Sn", "Sn", "Sn", "Ge", "Ge", "Ge", "Ge", "Ge", "Ge", "Ge", "Ge", "Ge", "Ge", "Ge", "Ge", "Ge", "Ge", "Ge", "Ge", "Ge", "Ge", "Ge", "Ge", "Ge", "Ge", "Ge", "Ge", "Ge", "Ge", "Ge", "Ge", "Ge", "Ge", "Ge", "Ge", "Ge", "Ge", "Ge", "Ge", "Ge", "Ge", "Ge", "Ge", "Ge", "Ge", "Ge", "Ge", "Ge", "Ge", "Ge", "Ge", "Ge", "Ge", "Ge", "Ge", "Ge", "Ge", "Ge", "Ge", "Ge", "Ge", "Ge", "Ge", "Ge", "Ge", "Ge", "Ge", "Sn", "Sn", "Sn", "Ir", "Ir", "Ir", "Sn", "Sn", "Sn", "Sn", "Sn", "Sn", "Ir", "Ir", "Ir", "Sn", "Sn", "Sn", "Sn", "Sn", "Sn", "Ir", "Ir", "Ir", "Sn", "Sn", "Sn"], "cartesian_positions_angstrom": [[4.643, 5.81, -15.954], [4.72, 1.116, -15.954], [0.718, 3.529, -15.953], [-1.992, 3.486, -15.326], [2.024, 1.168, -15.295], [2.025, 5.8, -14.782], [3.432, 3.375, -14.361], [-0.596, 1.288, -14.359], [-0.788, 5.791, -14.359], [2.018, 5.795, -12.258], [3.946, 2.43, -11.875], [-0.054, 2.198, -11.869], [-1.862, 5.798, -11.874], [4.134, 0.065, -11.114], [1.903, 3.542, -11.114], [4.024, 6.823, -11.112], [-2.001, 3.475, -11.055], [4.059, 0.04, -8.636], [4.036, 6.896, -8.635], [1.957, 3.49, -8.637], [-2.001, 3.475, -8.595], [2.013, 1.159, -7.808], [3.994, 4.598, -7.78], [6.069, 1.155, -7.781], [-0.014, 4.673, -7.78], [2.007, 1.158, -5.325], [0.0, 4.634, -5.325], [6.02, 1.158, -5.325], [4.013, 4.634, -5.325], [4.013, 2.317, -4.506], [2.007, 5.793, -4.506], [0.0, 2.317, -4.506], [-2.007, 5.793, -4.506], [4.013, 2.317, -2.048], [2.007, 5.793, -2.048], [0.0, 2.317, -2.048], [-2.007, 5.793, -2.048], [-2.007, 3.476, -1.229], [-4.013, 6.951, -1.229], [2.007, 3.476, -1.229], [0.0, 6.951, -1.229], [6.02, 3.476, 1.229], [4.013, 6.951, 1.229], [2.007, 3.476, 1.229], [0.0, 6.951, 1.229], [0.0, 4.634, 2.048], [2.007, 1.158, 2.048], [4.013, 4.634, 2.048], [6.02, 1.158, 2.048], [0.0, 4.634, 4.506], [2.007, 1.158, 4.506], [4.013, 4.634, 4.506], [6.02, 1.158, 4.506], [2.007, 5.793, 5.325], [4.013, 2.317, 5.325], [-2.007, 5.793, 5.325], [0.0, 2.317, 5.325], [1.959, 5.795, 7.78], [0.015, 2.279, 7.78], [4.033, 2.354, 7.78], [-2.012, 5.793, 7.81], [2.001, 3.475, 8.594], [3.967, 6.911, 8.635], [3.993, 0.056, 8.634], [-1.956, 3.461, 8.636], [1.997, 3.478, 11.052], [3.894, 6.888, 11.11], [4.003, 0.129, 11.11], [-1.906, 3.412, 11.113], [1.86, 1.153, 11.87], [0.051, 4.756, 11.868], [4.075, 4.521, 11.87], [6.01, 1.156, 12.261], [0.79, 1.171, 14.357], [0.595, 5.673, 14.356], [4.592, 3.589, 14.356], [6.006, 1.158, 14.777], [-2.021, 5.797, 15.295], [1.992, 3.477, 15.327], [3.307, 5.845, 15.954], [3.387, 1.153, 15.954], [-0.72, 3.432, 15.956], [6.005, 1.162, 17.703], [1.99, 3.479, 17.954], [-2.023, 5.796, 17.933], [-0.696, 3.467, 18.669], [3.325, 5.813, 18.668], [3.347, 1.159, 18.668], [0.671, 5.82, 19.554], [0.621, 1.167, 19.555], [4.674, 3.45, 19.555], [-0.7, 3.511, 21.401], [3.355, 5.793, 21.401], [3.304, 1.141, 21.4], [0.634, 5.805, 22.289], [0.655, 1.149, 22.289], [4.673, 3.493, 22.289], [5.998, 1.164, 23.021], [1.985, 3.48, 23.001], [-2.029, 5.797, 23.252]]}, "structure_relaxed_in_r2scan": {"lattice_angstrom": [[8.027, 0.0, 0.0], [-4.013, 6.951, 0.0], [3.989, 0.025, 40.885]], "species": ["Sn", "Sn", "Sn", "Ir", "Ir", "Ir", "Sn", "Sn", "Sn", "Ge", "Ge", "Ge", "Ge", "Ge", "Ge", "Ge", "Ge", "Ge", "Ge", "Ge", "Ge", "Ge", "Ge", "Ge", "Ge", "Ge", "Ge", "Ge", "Ge", "Ge", "Ge", "Ge", "Ge", "Ge", "Ge", "Ge", "Ge", "Ge", "Ge", "Ge", "Ge", "Ge", "Ge", "Ge", "Ge", "Ge", "Ge", "Ge", "Ge", "Ge", "Ge", "Ge", "Ge", "Ge", "Ge", "Ge", "Ge", "Ge", "Ge", "Ge", "Ge", "Ge", "Ge", "Ge", "Ge", "Ge", "Ge", "Ge", "Ge", "Ge", "Ge", "Ge", "Ge", "Sn", "Sn", "Sn", "Ir", "Ir", "Ir", "Sn", "Sn", "Sn", "Sn", "Sn", "Sn", "Ir", "Ir", "Ir", "Sn", "Sn", "Sn", "Sn", "Sn", "Sn", "Ir", "Ir", "Ir", "Sn", "Sn", "Sn"], "cartesian_positions_angstrom": [[4.637, 5.805, -15.932], [4.734, 1.114, -15.936], [0.727, 3.544, -15.911], [-1.983, 3.476, -15.276], [2.016, 1.167, -15.234], [2.021, 5.793, -14.748], [3.438, 3.377, -14.345], [-0.603, 1.269, -14.339], [-0.776, 5.792, -14.352], [2.019, 5.786, -12.234], [3.943, 2.428, -11.831], [-0.047, 2.189, -11.833], [-1.846, 5.809, -11.85], [4.151, 0.06, -11.094], [1.898, 3.54, -11.095], [4.019, 6.815, -11.101], [-1.999, 3.484, -11.063], [4.064, 0.04, -8.62], [4.04, 6.893, -8.624], [1.958, 3.482, -8.618], [-1.995, 3.479, -8.595], [2.011, 1.152, -7.813], [3.995, 4.598, -7.787], [6.069, 1.161, -7.787], [-0.012, 4.673, -7.784], [2.007, 1.158, -5.325], [0.0, 4.634, -5.325], [6.02, 1.158, -5.325], [4.013, 4.634, -5.325], [4.013, 2.317, -4.506], [2.007, 5.793, -4.506], [0.0, 2.317, -4.506], [-2.007, 5.793, -4.506], [4.013, 2.317, -2.048], [2.007, 5.793, -2.048], [0.0, 2.317, -2.048], [-2.007, 5.793, -2.048], [-2.007, 3.476, -1.229], [-4.013, 6.951, -1.229], [2.007, 3.476, -1.229], [0.0, 6.951, -1.229], [6.02, 3.476, 1.229], [4.013, 6.951, 1.229], [2.007, 3.476, 1.229], [0.0, 6.951, 1.229], [0.0, 4.634, 2.048], [2.007, 1.158, 2.048], [4.013, 4.634, 2.048], [6.02, 1.158, 2.048], [0.0, 4.634, 4.506], [2.007, 1.158, 4.506], [4.013, 4.634, 4.506], [6.02, 1.158, 4.506], [2.007, 5.793, 5.325], [4.013, 2.317, 5.325], [-2.007, 5.793, 5.325], [0.0, 2.317, 5.325], [1.957, 5.79, 7.789], [0.011, 2.279, 7.786], [4.031, 2.353, 7.789], [-2.012, 5.8, 7.816], [1.994, 3.473, 8.599], [3.962, 6.912, 8.625], [3.987, 0.058, 8.628], [-1.959, 3.47, 8.623], [1.997, 3.467, 11.069], [3.874, 6.892, 11.101], [4.007, 0.137, 11.108], [-1.9, 3.412, 11.102], [1.845, 1.142, 11.858], [0.046, 4.763, 11.842], [4.081, 4.524, 11.838], [6.006, 1.166, 12.244], [0.774, 1.16, 14.363], [0.6, 5.682, 14.352], [4.585, 3.576, 14.358], [6.003, 1.158, 14.76], [-2.018, 5.785, 15.252], [1.98, 3.476, 15.295], [3.289, 5.838, 15.954], [3.388, 1.146, 15.95], [-0.731, 3.406, 15.93], [6.006, 1.162, 17.726], [1.987, 3.488, 17.917], [-2.014, 5.808, 17.885], [-0.708, 3.456, 18.635], [3.319, 5.797, 18.662], [3.338, 1.155, 18.657], [0.65, 5.792, 19.532], [0.625, 1.151, 19.519], [4.67, 3.461, 19.529], [-0.689, 3.507, 21.381], [3.358, 5.817, 21.39], [3.333, 1.176, 21.377], [0.644, 5.814, 22.251], [0.664, 1.172, 22.246], [4.691, 3.513, 22.272], [5.997, 1.161, 23.021], [1.996, 3.481, 22.989], [-2.023, 5.808, 23.183]]}}], "run_times": ["structure search with the learned potential PET-MAD (100 atoms): 566 s on 16 vCPUs (AMD EPYC).", "r²SCAN relaxation in our DFT code (100 atoms): 124 s on 16 vCPUs (AMD EPYC).", "r²SCAN single point in our DFT code (100 atoms): 425 s on 16 vCPUs (AMD EPYC)."]}